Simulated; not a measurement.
{"fragment": "CH2CCH", "formula": "C3H3", "face": "Mo(321)", "about": "Part of a network of reactions for the thermal atomic layer deposition of Mo on itself. The slab was cut from the crystal at rev-vdW-DF2's lattice (a = 3.149 Å), and is 8.2 Å thick, with its lowest 45% of atoms held. It has narrow (110) terraces, between close-packed steps. In rev-vdW-DF2's tests of this slab with Cl, CO and an adatom, a finer k-mesh than the energies' moved an energy of adsorption by up to 0.02 eV (0.9%), a wider cell (where the site was the same) by 0.010 eV (0.5%), and more held layers by 0.007 eV (0.4%), where the percentages are of those energies' mean size.", "method": "Plane-wave PAW DFT. rev-vdW-DF2 made the structures and vibrations, from starts that learned potentials proposed, and r²SCAN+rVV10, optB88-vdW and RPBE are single points on those structures. optB88-vdW is close kin to rev-vdW-DF2, so their agreement shows little, and RPBE has no dispersion, so it binds large fragments too weakly. A star marks what is adsorbed. Each fragment is alone in its cell on a clean face, where a film that grows is crowded and rough. Energies are electronic, with no zero-point energy unless they say so. The slab is Mo66, with its lowest 30 atoms held, in a cell of 1.11 nm² by 25 Å, with a dipole correction. Its k-mesh is 2×2 shifted for structures and 3×3 for energies, which are extrapolated from a Gaussian smearing of 0.2 eV. Each energy had a search for lower electronic states. rev-vdW-DF2's also tested for a magnet, and the other methods have spin only where it found one. Free molecules and solids were relaxed in rev-vdW-DF2 too, in cells and meshes of their own, and each method has one cutoff for them and the slab. Atoms count as bonded within 1.22 times the sum of their covalent radii plus 0.1 Å, and hollows of different stacking aren't told apart. Wavenumbers are with the slab held still, so by the reduced mass the stretch of a bond to one of its atoms is too low, by up to about half where that atom is much the lighter.", "search": "The learned potential PET-MAD relaxed 112 starts, which were made by docking it at random sites. It then tried 64 changes to the lowest. Another learned potential relaxed 144 more starts. DFT relaxed 4 of the proposed structures.", "known_errors": ["Against 9 binding energies of H, O and small molecules on Ru, Rh and Ir, derived from measurements, the mean absolute error was 0.33 eV (29% of the mean size) in rev-vdW-DF2, 0.49 (43%) in r²SCAN+rVV10, 0.33 (29%) in optB88-vdW and 0.29 (25%) in RPBE. In rev-vdW-DF2, all of them were too strong. RPBE's error is mostly that of NH₃ and two alkanes, which it binds too weakly or not at all. In rev-vdW-DF2, 7 differences between them of over 0.2 eV (0.61 on average) were 25% off, and 100% had the right sign. So rev-vdW-DF2 missed our pass mark (0.2 eV and 25%, with differences under 50% off and 85% right in sign). Trends between faces are barely tested. No measured case had a halogen, a precursor or a large ligand, or was on Mo or a compound.", "A random 75 early fragments were searched again, about three times as hard and from another seed. In rev-vdW-DF2 that found a state over 0.1 eV lower (3% of a mean formation energy) in 6 of them, by at most 0.8 eV. The larger ones among them had had about 50 to 65 starts on PET-MAD, where later ones have 112."], "formation_energy_eV": {"reaction": "3 CH4(g) → CH2CCH* + 4.5 H2(g)", "rev-vdW-DF2": 1.66, "r²SCAN+rVV10": 1.89, "optB88-vdW": 1.79, "RPBE": 2.86, "range": "1.20 eV, 59% of their mean size (0.23 eV without RPBE)", "signs": "agree"}, "in_rev-vdW-DF2": {"bonded": "C to 3 Mo; C to 4 Mo; C to 1 Mo", "bonds_to_the_slab_Å": {"C1–Mo(s)": [2.23, 2.25, 2.28], "C3–Mo(s)": [2.26, 2.26, 2.44, 2.55], "C4–Mo(s)": [2.23]}, "own_bonds_Å": {"C1–H2": 1.1, "C1–C3": 1.45, "C3–C4": 1.47, "C4–H5": 1.1, "C4–H6": 1.1}, "bader_charge_e": -1.43, "bader_charges_e": {"C1": -0.66, "H2": 0.04, "C3": -0.54, "C4": -0.3, "H5": 0.01, "H6": 0.01}, "work_function_eV": {"clean": 4.45, "with_it": 4.28}, "d_band_centre_of_the_bonded_atoms_when_clean_eV": -0.21, "largest_move_of_a_slab_atom_Å": 0.08, "wavenumbers_cm-1": "146 262 308 326 383 423 529 553 749 841 883 958 1072 1188 1352 2885 2920 2947", "poses_and_their_eV_above_it_on_the_structures_mesh": [["C to 3 Mo; C to 4 Mo; C to 1 Mo", 0.0], ["C to 3 Mo (×3)", 0.05], ["C to 3 Mo; C to 4 Mo; C to 1 Mo", 0.11], ["C to 3 Mo (×2); C to 1 Mo", 0.29]], "structure_Å": "C1 0.00 0.00 0.53; H2 -0.31 0.34 1.53; C3 0.47 -1.37 0.43; C4 0.44 -2.41 1.46; H5 1.40 -2.91 1.64; H6 -0.08 -2.18 2.41; Mo(s) -1.08 -0.53 -1.41; Mo(s) 1.90 -0.01 -0.67; Mo(s) -0.08 1.87 -0.67; Mo(s) 0.98 -2.41 -1.51; Mo(s) -1.12 -3.18 0.06"}, "run_times": ["a search for a fragment's poses with the learned potential PET-MAD (72 atoms): 247 s on 16 vCPUs (AMD EPYC).", "relaxations with a learned potential, and not DFT (72 atoms): 15 s on one shared H100.", "rev-vdW-DF2 relaxation of a slab, 5 runs (66 to 72 atoms): 29 to 310 s each on 16 vCPUs (AMD EPYC, Intel Xeon).", "rev-vdW-DF2 single point on a slab, with a search for lower electronic states, 4 runs (66 to 72 atoms): 16 to 590 s each on 16 vCPUs (AMD EPYC, Intel Xeon).", "r²SCAN+rVV10 single point on a slab, with a search for lower electronic states, 2 runs (66 to 72 atoms): 117 to 322 s each on 16 vCPUs (AMD EPYC, Intel Xeon).", "optB88-vdW single point on a slab, with a search for lower electronic states, 2 runs (66 to 72 atoms): 36 to 137 s each on 16 vCPUs (AMD EPYC, Intel Xeon).", "RPBE single point on a slab, with a search for lower electronic states, 2 runs (66 to 72 atoms): 34 to 42 s each on 16 vCPUs (AMD EPYC).", "rev-vdW-DF2 force constants of an adsorbate by finite differences in the DFT code (72 atoms): 674 s on 16 vCPUs (AMD EPYC)."]}